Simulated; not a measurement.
{"formula": "YbCo4P12", "space_group": "Im-3", "property": "magnetic ordering temperature, exchange couplings and magnons", "method": {"name": "r²SCAN linear response, with a classical Monte Carlo", "program": "The DFT code and UppASD 6.0.2"}, "notes": ["The spins are turned slightly, with all the electrons free to relax, and the energy is mapped on E = −Σ J e·e over pairs of unit vectors, so a positive J favours parallel spins.", "The Curie–Weiss temperature is much rougher than an ordering temperature, and can have the wrong sign where couplings compete.", "A coupling's neighbours are the number of such pairs that an atom of its first site has, on average.", "The values leave out spin–orbit coupling.", "The remaining notes are on the crystal's structure and ground state.", "r²SCAN binds trivalent Yb too weakly, by about 0.6 eV for each Yb atom beyond its usual error, and divalent YbCl₂ by 0.4, in our tests against measurement. It also puts Yb's filled 4f levels too high, which narrows the gap of a compound of divalent Yb or closes it. r²SCAN puts the magnetic metals Cr, Fe and Co too low in energy beside many of their compounds, so one that has been made can seem unstable, most of all where that element is among its competing phases."], "caution": "Some of these results are doubtful; see the notes after them.", "values": {"curie_temperature_K": 47, "mean_field_temperature_K": 54, "curie_weiss_temperature_K": 54, "model_keeps_the_order": true, "magnon_bandwidth_meV": 163, "mean_spins_with_what_they_induce_μB": {"Co": 0.26}, "chief_couplings": [{"pair": "Co–Co", "distance_Å": 3.88, "neighbours": 6, "J_meV": 1.53}, {"pair": "Co–Co", "distance_Å": 5.48, "neighbours": 6, "J_meV": 0.44}, {"pair": "Co–Co", "distance_Å": 5.48, "neighbours": 6, "J_meV": -0.33}, {"pair": "Co–Co", "distance_Å": 6.72, "neighbours": 2, "J_meV": 0.25}, {"pair": "Co–Co", "distance_Å": 6.72, "neighbours": 6, "J_meV": -0.11}, {"pair": "Co–Co", "distance_Å": 7.76, "neighbours": 6, "J_meV": 0.07}, {"pair": "Co–Co", "distance_Å": 8.67, "neighbours": 12, "J_meV": 0.07}, {"pair": "Co–Co", "distance_Å": 8.67, "neighbours": 12, "J_meV": 0.02}, {"pair": "Co–Co", "distance_Å": 9.5, "neighbours": 12, "J_meV": 0.1}, {"pair": "Co–Co", "distance_Å": 9.5, "neighbours": 12, "J_meV": 0.06}]}, "structure": {"cell": {"a": 7.757}, "sites": [["Yb", "2a", 0, 0, 0], ["Co", "8c", 0.25, 0.25, 0.25], ["P", "24g", 0, 0.1474, 0.3526]], "relaxed_in": "r²SCAN", "starting_structure": "a calculated one from the Materials Project"}, "ground_state": {"method": "r²SCAN", "program": "dft", "energy_above_hull_meV_per_atom": 69, "magnetic_order": "ferromagnetic", "kind_of_order_is_decided_in_this_method": false}, "notes_on_the_results": {"notes": ["No d or f shell in it has a moment of over 0.25 μB, so the model takes the atoms with the largest moments for its spins. Such moments needn't act as rigid spins, so its temperatures may be far off.", "In this calculation it is a metal.", "All of one atom's couplings add up to: Co +14.0 meV. The model fades them out between 12 and 24 Å, and each sum is of the faded ones, though the chief couplings are given whole.", "In the model this order is stable against every small turn, so no spiral, canting or other order lies lower.", "Moments this small change their size as they turn, which the model leaves out, so the temperatures may be wrong by a factor of two or more.", "The magnons are from linear spin-wave theory without anisotropy, and the stiffness D of ħω = Dq² is 759 meV Å². That is an exchange stiffness A of 1.3 pJ/m. But the long waves depend too much on distant couplings for that to be given as a value. The higher magnons would be broadened by the electrons' spin flips. The model holds these small moments at a fixed size, so its magnons may be far off.", "The response is on a k-mesh of 512 points, with a smearing of 0.1 eV.", "A metal's distant couplings converge slowly. In our test on 142 metals of up to 16 atoms, by the force theorem, a k-mesh 1.5 times as fine, with the couplings faded out by 36 Å, changed the mean-field temperature by a median 1%. It changed those stiffnesses and magnon speeds that we would give as values by a median 3%, and one in ten by over 14%, and it reversed the order's stability against small turns in 9 of the metals.", "The remaining notes are on the crystal's structure and ground state.", "The magnetic order is undecided, since the lowest states are too close to rank with confidence. DFT often gives a metal weak moments that the real one lacks, so this one's may not be real."]}, "run_times": {"this_property": ["r²SCAN single point (17 atoms, 4×4×4 k-mesh, spin-polarised, light settings): 22 s on 4 vCPUs (AMD EPYC).", "r²SCAN single point with exchange couplings (17 atoms, 8×8×8 k-mesh, spin-polarised): 5.2 min on 8 vCPUs (Intel Xeon).", "UppASD, classical Heisenberg Monte Carlo temperature scan with the model's ground state and spin waves (4 spins and 2,040 couplings per cell, supercells of some thousands of spins): 5.6 min on 2 vCPUs (AMD EPYC).", "Together these used 54 vCPU-minutes."]}}